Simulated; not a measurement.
{"formula": "SrMnRuAs2", "space_group": "I-4m2", "property": "surface energy and work function", "of": {"face": "(1 0 1)", "terminations": ["As, with Ru at 0.44 Å beneath it as cut", "As, with Mn at 0.43 Å beneath it as cut"]}, "method": {"name": "r²SCAN on a slab", "program": "dft", "known_error": "In our r²SCAN tests on four faces of Fe and Ni, work functions were 0.25 to 1.0 eV too low, and Fe's mean surface energy matched measurement; other magnets' are untested."}, "notes": ["The slab was started in the crystal's magnetic order, and no other was tried at the face.", "The surface stress is rough: in our test on one face of a metal, it went from 0.8 to 1.9 N/m with the mesh and the thickness.", "The moments are sizes, for each element's outermost atoms, however deep those lie. Each is within a sphere whose radius is about 0.4 of its atom's shortest bond, so a change in that bond at the face changes the value by that alone.", "The cut breaks 15.2 Sr–As (3.28 to 3.31 Å), 7.6 Mn–Ru (2.84 Å), 3.8 Mn–As (2.48 Å) and 3.8 Ru–As (2.46 Å) bonds per nm², for the two new faces together.", "The slab's two sides differ, so its energy and stress are their means, and any pair of numbers is in the order of the terminations.", "The slab is bare and stoichiometric. A learned potential (PET-OMat) chose its cut and starting positions, from which r²SCAN relaxed it, with its middle held. A reconstruction may have been missed, and no other thickness was tried.", "The remaining notes are on the crystal's structure and ground state.", "r²SCAN can give a metal moments that are too large, or that the real one lacks, and can choose the wrong order."], "caution": "The crystal's structure or ground state is in some doubt; see the notes after the results.", "values": {"mean_surface_energy_J_per_m2": 1.0, "work_function_eV": [4.34, 4.01], "mean_tensile_surface_stress_averaged_over_directions_N_per_m": 0.4, "outer_atoms_move_out_from_slab_middle_A": [{"As": 0.09}, {"As": -0.04}], "moment_within_spheres_of_topmost_atoms_μB": [{"Mn": 3.43}, {"Mn": 3.7}], "their_moment_within_spheres_in_the_crystal_μB": [{"Mn": 3.44}, {"Mn": 3.44}]}, "structure": {"cell": {"a": 4.011, "c": 12.456}, "sites": [["Sr", "2a", 0, 0, 0], ["Mn", "2c", 0, 0.5, 0.25], ["Ru", "2d", 0, 0.5, 0.75], ["As", "4e", 0, 0, 0.3653]], "relaxed_in": "r²SCAN", "starting_structure": "a calculated one from the Open Quantum Materials Database", "slab": {"atoms": 20, "thickness_A": 15.2, "surface_cell": {"a": 4.03, "b": 6.84, "gamma": 107.1}}}, "ground_state": {"method": "r²SCAN", "program": "dft", "energy_above_hull_meV_per_atom": 104, "magnetic_order": "antiferromagnetic"}, "notes_on_the_results": {"notes": ["Another cut of this face gives 1.08 J/m², as the mean of its two sides.", "The remaining notes are on the crystal's structure and ground state.", "In its magnetic order, a distortion strains the crystal by up to 0.4% and shifts atoms by up to 0.02 Å, which is averaged out in the structure that is given."]}, "run_times": {"this_property": ["The learned potential PET-OMat, first guess at the structure, which DFT may not use (10 atoms): 13 s on 4 vCPUs (AMD EPYC).", "The learned potential PET-OMat, screening and relaxations of candidate slabs, 3 runs (at most 96 atoms): from 48 s (1 face) to 2.9 min (12 faces) on 16 vCPUs, summing to 4.8 min.", "r²SCAN relaxation in a fixed cell, 5 runs (spin-polarised, cell with vacuum): from 76 s (20 atoms, 81 k-points, 6 steps) to 6.2 min (40 atoms, 25 k-points, 8 steps) on 16 vCPUs, summing to 17 min.", "r²SCAN single point, 9 runs (spin-polarised): from 59 s (40 atoms, 49 k-points, cell with vacuum) to 6.2 min (20 atoms, 112 k-points, cell with vacuum) on 16 vCPUs, summing to 30 min.", "Together these used 14 vCPU-hours.", "These runs were for 5 cuts of its faces together."]}}